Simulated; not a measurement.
{"formula": "RhPtZnGa", "space_group": "F-43m", "property": "orbital make-up of the electronic states", "method": {"name": "r²SCAN, with Löwdin's projections of the states", "program": "our DFT code", "known_error": "In our tests on 61 crystals, our DFT code and VASP agreed within 0.05 eV on a centre and 1 point on a share nine times in ten, but another choice of orbitals often changes a share by 10 to 60% of itself, and typically moves a centre by 0.1 eV, or by 0.3 for an early metal's d and 0.7 for a metal's p."}, "notes": ["Our DFT code projects the states on free atoms' orbitals, made orthogonal by Löwdin's method, and our own script averages over energy, so counts and shares are approximate.", "A shell's centre is the mean energy of the middle 80% of its filled states, over all its element's atoms, and its marks are the means around their 10% and 90% points. Its count includes its share of the bonds, so a formally empty shell has one too.", "In our tests against measurement (in arXiv:1505.05245 and arXiv:2007.11150), r²SCAN put the d states of Zn and Cd 1.6 to 3.2 eV too high.", "Energies are from the Fermi level, and states are counted down to −12 eV, or −17 for Zn 3d, Ga 4s and Ga 4p. A shell may have gaps between its marks, so its centre is a mean and needn't be a level. Weight in a distant band can pull a mark far out, and the centre too.", "Densities of states are of both spins, and are converged to about 5%, except beside narrow peaks and in dips. Those at the Fermi level are averaged over about 0.1 eV, so beside a steep edge they take in its tail.", "The rest of the states lies in shells that aren't named, such as most elements' outer s, or in no orbital, as between the atoms. Most metals' empty p shells aren't projected on, so their neighbours' counts and shares take in part of that weight.", "These states are calculated without spin–orbit coupling, which would split Pt 5d."], "values": {"filled_shells": {"Rh 4d": {"electrons_per_atom": 8.6, "centre_eV": -2.9, "lower_mark_eV": -5.7, "upper_mark_eV": -1.5}, "Pt 5d": {"electrons_per_atom": 9.1, "centre_eV": -4.27, "lower_mark_eV": -6.7, "upper_mark_eV": -2.2}, "Zn 3d": {"electrons_per_atom": 10.0, "centre_eV": -7.9, "lower_mark_eV": -8.2, "upper_mark_eV": -6.7}, "Ga 4s": {"electrons_per_atom": 1.2, "centre_eV": -8.23, "lower_mark_eV": -10.3, "upper_mark_eV": -3.6}, "Ga 4p": {"electrons_per_atom": 2.5, "centre_eV": -4.93, "lower_mark_eV": -8.3, "upper_mark_eV": -1.5}}, "states_at_the_fermi_level_per_eV_per_atom": 0.61, "mean_states_per_eV_per_atom_in_ranges_from_the_fermi_level": {"−1.5 to 0 eV": 0.25, "−0.3 to 0 eV": 0.3, "0 to 0.3 eV": 0.62, "0 to 1.5 eV": 0.41}, "shares_at_the_fermi_level_percent": {"Rh 4d": 46, "Pt 5d": 20, "Ga 4p": 19, "Ga 4s": 1, "the rest": 14}, "states_at_the_fermi_level_per_eV_per_atom_of_its_element": {"Rh 4d": 1.12, "Pt 5d": 0.48, "Zn 3d": 0.008, "Ga 4s": 0.035, "Ga 4p": 0.45}}, "structure": {"cell": {"a": 6.049}, "sites": [["Rh", "4a", 0, 0, 0], ["Pt", "4b", 0.5, 0.5, 0.5], ["Zn", "4c", 0.25, 0.25, 0.25], ["Ga", "4d", 0.75, 0.75, 0.75]], "relaxed_in": "r²SCAN", "starting_structure": "a calculated one from the Alexandria database"}, "ground_state": {"method": "r²SCAN", "program": "our DFT code", "energy_above_hull_meV_per_atom": 53, "magnetic_order": "none"}, "notes_on_the_results": {"notes": ["Within 1.5 eV of the Fermi level the density of states, per eV and atom and averaged over about 0.1 eV, is highest (0.67) at +0.05 eV. It stays above half of that from −0.13 to +0.93 eV. Within 1.5 eV of the Fermi level it is lowest (0.14) at −0.55 eV."]}, "run_times": {"this_property": ["Our DFT code, r²SCAN single point with density of states (4 atoms, 10×10×10 k-mesh, 19×19×19 k-mesh for the density of states): 29 s on 4 vCPUs (Intel Xeon)."]}}